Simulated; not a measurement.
{"formula": "U3O8", "space_group": "Cmmm", "property": "magnetic ground state among collinear orders", "method": {"name": "r²SCAN+U (U = 1 eV on uranium)", "program": "dft", "known_error": "On oxides and halides of Ce and uranium we have tested it on only two measured magnets, which are too few to give its error."}, "notes": ["The moments are spins alone, and a site's is that within a sphere whose radius is about 0.4 of its atom's shortest bond.", "A label such as U2 counts that element's sites, in the structure's order.", "The values with spin–orbit coupling rest on a further run, with no atom moved and the spins started along c. All the others leave it out. A small change in an actinide's spin doesn't show that the coupling matters little.", "A real form can lie above another if it is made at high pressure or temperature. DFT can also misrank two forms, as r²SCAN puts rutile above anatase, and hcp Co above bcc.", "The moments on uranium are the spins alone, without the orbital moment, which opposes the spin and is usually as large or larger. The real moments on uranium, and their order, may be quite different, or they may vanish.", "In our tests on UO₂, CeO₂ and CeF₃, the gap in r²SCAN+U was about 1 to 3 eV too narrow (against the measured gaps in Chen and Kaltsoyannis, J. Phys. Chem. C 126, 11426, 2022; Lukens et al., Chemical Science, 2023; and Itoh et al., Journal of Luminescence, 2009).", "With spin–orbit coupling a gap in r²SCAN+U is usually too narrow, so it needn't be nearer the real one than the gap without."], "caution": "Some of these results are doubtful; see the notes after them.", "structure": {"cell": {"a": 7.111, "b": 11.467, "c": 4.144}, "sites": [["U", "2a", 0, 0, 0], ["U", "4i", 0, 0.319, 0], ["O", "2b", 0.5, 0, 0], ["O", "2d", 0, 0, 0.5], ["O", "4j", 0, 0.3144, 0.5], ["O", "8p", 0.1814, 0.143, 0]], "relaxed_in": "r²SCAN+U (U = 1 eV on uranium)", "starting_structure": "a calculated one from the Materials Project"}, "values": {"magnetic_order": "antiferromagnetic", "kind_of_order_is_decided_in_this_method": true, "net_moment_μB_per_formula_unit": 0.0, "site_moments_μB": {"U2": [0.89, -0.89]}, "with_spin_orbit": {"sizes_of_spin_moments_μB": {"U": {"from": 0.0, "to": 0.83}}}, "without_it_on_the_same_k_points": {"sizes_of_spin_moments_μB": {"U": {"from": 0.0, "to": 0.89}}}, "list_of_orders": [{"order": "the ground state's order (spins opposed in all of the U2–U2 pairs at 3.89 Å and all at 4.15 Å)", "energy_meV_per_magnetic_atom": -12.2}, {"order": "spins opposed in half of the U2–U2 pairs at 3.89 Å and all at 4.15 Å", "energy_meV_per_magnetic_atom": -11.7}, {"order": "spins opposed in none of the U2–U2 pairs at 3.89 Å and all at 4.15 Å", "energy_meV_per_magnetic_atom": -10.9}, {"order": "spins opposed in all of the U2–U2 pairs at 3.89 Å and 2/3 at 4.15 Å", "energy_meV_per_magnetic_atom": -10.1}, {"order": "parallel spins", "energy_meV_per_magnetic_atom": 0}]}, "ground_state": {"method": "r²SCAN+U", "program": "dft", "energy_above_hull_meV_per_atom": 6}, "notes_on_the_results": {"notes": ["By their coarse meshes of k-points, the list's energies can be several meV off.", "The crystal's relaxation began in space group Cmcm with 22 atoms in the primitive cell, and ended within 0.03 Å of the higher symmetry of space group Cmmm.", "The crystal lies 6 meV per atom above another structure of this formula, a measured one (COD 2107047) in space group Cmcm.", "Spins are opposed in all of the U2–U2 pairs at 3.89 Å and in all at 4.15 Å. The pairs that O bridges at over 140° are U–O–U at 4.15 Å (177 to 180°), all opposed.", "This is the lowest state found from 20 collinear starts. The list's distances and energies, per magnetic atom, are from rougher runs with fewer k-points, on the structure relaxed from parallel spins. With the two compared states relaxed and with the full k-points, this state lies 12.2 meV per magnetic atom below parallel spins. The list leaves out further states, from −9.4 up. The atoms that count as magnetic here are 2/3 of the U.", "The electrons with a U may settle in several states, and this is the lowest that a search found in this cell."]}}